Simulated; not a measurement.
{"formula": "Ti2VB6", "space_group": "P6/mmm", "property": "relaxed structure and formation energy", "method": {"name": "r²SCAN", "program": "dft", "known_error": "On alloys and other crystals with few anions or none in our tests, it missed measured formation enthalpies by 0.05 eV per atom and volumes by 1.5% on average. Its competing phases and elements may have used any of our builds. Put on one zero, their energies agreed within 0.13 meV per atom in nine of ten, but about one magnetic run in fifty ended in another state."}, "notes": ["A learned potential took the relaxation's first steps, and DFT finished it. No distortion of lower symmetry was looked for, except any that an order of spins or orbitals brings, so the crystal may be unstable against one.", "The hull is built from a list of measured and predicted phases of these elements, in the same method. Most of those were relaxed by a learned potential and then loosely by DFT, which in a few left the potential's cell as it was.", "In our tests the cohesive energies of 22 transition metals missed by 0.4 eV per atom on average, and a compound carries its elements' errors in proportion.", "The states at the Fermi level are averaged over about 0.1 eV.", "The formation energy is relative to ω-Ti (lower in r²SCAN than its usual form), bcc V and α-rhombohedral B.", "This is the lowest state found from six collinear starts."], "values": {"formation_energy_eV_per_atom": -0.993, "energy_above_hull_meV_per_atom": 8, "cohesive_energy_eV_per_atom": 6.68, "band_gap_eV": 0.0, "states_at_fermi_level_per_eV_per_atom": 0.27, "unenhanced_sommerfeld_coefficient_mJ_per_K2_per_mol_of_atoms": 0.64, "density_g_per_cm3": 4.73, "volume_Å3_per_atom": 8.25, "magnetic_order": "none", "dimensions_of_bonding": 3, "is_polar": false, "nearest_neighbours_Å": {"B–B": 1.73, "V–B": 2.34, "Ti–B": 2.35}, "neighbours": {"Ti": "12 B at 2.35 Å, 5 Ti (3 at 3.01 and 2 at 3.15 Å) and 3 V at 3.01 Å", "V": "12 B at 2.34 Å, 6 Ti at 3.01 Å and 2 V at 3.15 Å", "B": "3 B (2 at 1.73 and 1 at 1.76 Å), 2 V at 2.34 Å and 4 Ti at 2.35 Å"}, "lowest_mixture_of_other_formulas": [{"formula": "TiB2", "space_group": "P6/mmm", "share_of_atoms": 0.667, "formation_energy_eV_per_atom": -1.115, "structure_is_from": "the Materials Project"}, {"formula": "VB2", "space_group": "P6/mmm", "share_of_atoms": 0.333, "formation_energy_eV_per_atom": -0.774, "structure_is_from": "the Materials Project"}], "energy_above_that_mixture_meV_per_atom": 8}, "structure": {"cell": {"a": 5.217, "c": 3.15}, "sites": [["Ti", "2c", "1/3", "2/3", 0], ["V", "1a", 0, 0, 0], ["B", "6k", 0.3317, 0, 0.5]], "relaxed_in": "r²SCAN", "before_relaxation": {"source": "a calculated one from the Alexandria database", "space_group": "P6/mmm", "cell": {"a": 5.234, "c": 3.154}, "sites": [["Ti", "2c", "1/3", "2/3", 0], ["V", "1a", 0, 0, 0], ["B", "6k", 0.3318, 0, 0.5]]}}, "notes_on_the_results": {"notes": ["Another structure of this formula, one from our own calculations in space group P6/mmm too, lies 4 meV per atom below the crystal, which counts as a tie, and has nearly the same volume.", "The relaxed crystal is itself among the listed phases, one from Alexandria."]}, "run_times": {"relaxation_and_ground_state": ["The learned potential PET-OMat, first guess at the structure, which DFT may not use (9 atoms): 8 s on 4 vCPUs (AMD EPYC).", "r²SCAN single point, 10 runs: from 6 s (9 atoms, 539 k-points, light settings) to 17 s (18 atoms, 294 k-points, spin-polarised, light settings) on 4 vCPUs (AMD EPYC), summing to 81 s.", "r²SCAN single point, 4 runs (18 atoms, spin-polarised): from 8 s to 11 s (both of those: 800 k-points) on 16 vCPUs (AMD EPYC), summing to 37 s.", "r²SCAN relaxation (9 atoms, 588 k-points, 7 steps): 11 s on 4 vCPUs (AMD EPYC).", "r²SCAN single point with band energies (9 atoms, 832 k-points, bands at 255 k-points): 12 s on 4 vCPUs (AMD EPYC).", "Together these used 17 vCPU-minutes."]}}